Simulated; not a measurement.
{"formula": "K6NiBr8", "space_group": "Fm-3m", "property": "effective masses", "method": {"name": "r²SCAN+U+rVV10 without spin–orbit coupling or phonons, as the bare bands' conductivity masses, averaged over each edge's carriers at 300 K", "program": "The DFT code and BoltzTraP2 26.3.1"}, "notes": ["The distance to the next band is the least at one k-point, among the states within 0.1 eV of the edge.", "A density-of-states mass is that of one band with both spins which would hold as many carriers.", "The moments are held in their order, which a real crystal may have lost at 300 K. Another order, even of nearly the same energy, can halve or double a heavy mass.", "These masses can depend strongly on the U, and with the same U two codes differed by a quarter in one of our tests. Real carriers in such a crystal may hop as small polarons, which are left out.", "The remaining notes are on the crystal's structure and ground state.", "In our tests on five chlorides and bromides, the gap in r²SCAN with a U was up to 1.5 eV too narrow.", "r²SCAN+U+rVV10 can choose the wrong magnetic order, or give one to a crystal that really has none."], "caution": "Some of these results are doubtful; see the notes after them.", "structure": {"cell": {"a": 12.852}, "sites": [["K", "24d", 0, 0.25, 0.25], ["Ni", "4a", 0, 0, 0], ["Br", "8c", 0.25, 0.25, 0.25], ["Br", "24e", 0.2046, 0, 0]], "relaxed_in": "r²SCAN+U+rVV10 (U = 2.4 eV on Ni)", "starting_structure": "a calculated one, made by putting other elements into a structure from the Materials Project or the Crystallography Open Database and relaxing it with the learned potential PET-OMat"}, "values": {"electron_mass_mₑ": 6.7, "electron_density_of_states_mass_mₑ": 4.8, "effective_density_of_conduction_states_at_300_K_per_cm3": 2.7e+20, "conduction_bottom_at": "X", "distance_to_the_next_conduction_band_of_its_spin_eV": 0.0, "distance_to_the_conduction_bottom_of_the_other_spin_eV": 1.27, "hole_mass_mₑ": 11, "hole_density_of_states_mass_mₑ": 8.8, "effective_density_of_valence_states_at_300_K_per_cm3": 6.5e+20, "valence_top_at": "X", "distance_to_the_next_valence_band_of_its_spin_eV": 0.0, "distance_to_the_valence_top_of_the_other_spin_eV": 0.18}, "ground_state": {"method": "r²SCAN+U+rVV10", "program": "dft", "energy_above_hull_meV_per_atom": 38, "magnetic_order": "ferromagnetic", "kind_of_order_is_decided_in_this_method": false}, "notes_on_the_results": {"notes": ["The remaining notes are on the crystal's structure and ground state.", "The magnetic order is undecided, since the lowest states are too close to rank with confidence. The spins lie 9.1 Å or more apart and hardly couple, so they would be paramagnetic at all but the lowest temperatures."], "on_the_method": {"known_error": "We have no test on magnets or on bands as narrow as its electrons' and holes', whose masses depend strongly on the functional and the U, and whose real carriers often hop as small polarons."}}, "run_times": {"this_property": ["r²SCAN+U+rVV10 single point with band energies, 4 runs (15 atoms, 4×4×4 k-mesh, spin-polarised): from 18 s (bands at 10 k-points) to 85 s (bands at 320 k-points) on 16 vCPUs (Intel Xeon), summing to 3.1 min.", "BoltzTraP2, band interpolation and Boltzmann transport (15 atoms, 16 bands, 42 irreducible k-points): 5 s on 4 vCPUs (Intel Xeon).", "Together these used 49 vCPU-minutes."]}}